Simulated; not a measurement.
{"formula": "V6Rh5Pd", "space_group": "Pm", "property": "magnetic ground state among collinear orders", "method": {"name": "r²SCAN", "program": "dft", "known_error": "On metals of V to Ni other than oxides and halides in our tests, it told rightly whether a magnet has a net moment or is an antiferromagnet in 82 of 96, made strong magnets' net moments 14% too large on average, and gave moments to 13 of 22 that have no magnetic order. Its competing phases and elements may have used any of our builds. Put on one zero, their energies agreed within 0.13 meV per atom in nine of ten, but about one magnetic run in fifty ended in another state."}, "notes": ["The moments are spins alone, and a site's is that within a sphere whose radius is about 0.4 of its atom's shortest bond.", "A label such as V1 counts that element's sites, in the structure's order.", "The polarisation is averaged over about 0.1 eV.", "Moments that are too large can reverse the polarisation's sign, as they do in iron.", "In our tests r²SCAN made most magnetic metals' net moments too large, a few by over half. A weak moment can be several times too large, and even a large one may not be real."], "caution": "Some of these results are doubtful; see the notes after them.", "structure": {"cell": {"a": 4.504, "b": 5.529, "c": 6.573, "beta": 95.5}, "sites": [["V", "2c", 0, 0.2438, 0], ["V", "2c", 0.2817, 0.2484, 0.6841], ["V", "2c", 0.5664, 0.2497, 0.3815], ["Rh", "1a", 0.0658, 0, 0.3365], ["Rh", "1a", 0.499, 0, 0.0448], ["Rh", "1a", 0.7814, 0, 0.6893], ["Rh", "1b", 0.0666, 0.5, 0.332], ["Rh", "1b", 0.7864, 0.5, 0.6905], ["Pd", "1b", 0.5017, 0.5, 0.0399]], "relaxed_in": "r²SCAN", "starting_structure": "a calculated one from the Alexandria database"}, "values": {"magnetic_order": "ferrimagnetic", "kind_of_order_is_decided_in_this_method": false, "net_moment_μB_per_formula_unit": 0.21, "magnetisation_T": 0.015, "site_moments_μB": {"V1": 0.83, "V2": 0.07, "V3": -0.79}, "spin_polarisation_at_fermi_level_percent": 6, "list_of_orders": [{"order": "spins opposed in none of the V–V pairs at 2.61 Å, none at 2.69 Å, all at 2.77 Å, none at 3.64 Å and all at 3.67 Å (0.7 to 1.1 μB on V)", "energy_meV_per_magnetic_atom": -7.7}, {"order": "spins opposed in none of the V–V pairs at 2.61 Å, none at 2.69 Å, all at 2.77 Å, all at 3.64 Å and none at 3.67 Å (0.7 to 1.1 μB on V)", "energy_meV_per_magnetic_atom": -5.9}, {"order": "spins opposed in none of the V–V pairs at 2.61 Å, all at 2.69 Å, 4/7 at 2.77 Å, none at 3.64 Å and all at 3.67 Å (0.7 to 1.1 μB on V)", "energy_meV_per_magnetic_atom": -4.6}, {"order": "spins opposed in none of the V–V pairs at 2.61 Å, none at 2.69 Å, 4/7 at 2.77 Å, none at 3.64 Å and all at 3.67 Å (0.3 to 1.2 μB on V)", "energy_meV_per_magnetic_atom": -0.2}, {"order": "spins opposed in none of the V–V pairs at 2.61 Å, none at 2.69 Å, 4/7 at 2.77 Å, none at 3.64 Å and all at 3.67 Å (0.6 to 1.2 μB on V)", "energy_meV_per_magnetic_atom": 0}, {"order": "spins opposed in all of the V–V pairs at 2.61 Å, none at 2.69 Å, all at 2.77 Å, none at 3.64 Å and none at 3.67 Å (0.7 μB on V)", "energy_meV_per_magnetic_atom": 2.4}]}, "ground_state": {"method": "r²SCAN", "program": "dft", "energy_above_hull_meV_per_atom": 31}, "notes_on_the_results": {"notes": ["Another order lies about as low in the rougher runs, and the net moment is small, so the kind of order isn't decided.", "By their coarse meshes of k-points, the list's energies can be several meV off.", "The crystal's relaxation began in space group P2/m with 12 atoms in the primitive cell, and didn't keep that symmetry.", "Spins are parallel out to 2.83 Å, and opposed in all of the V1–V3 pairs at 3.32 Å and in all at 3.40 Å.", "This is the lowest state found from 43 collinear starts. The list's distances and energies, per magnetic atom, are from rougher runs with fewer k-points, on the structure relaxed from parallel spins. The order that ends lowest has none at 2.69 Å, half at 2.77 Å and all at 3.67 Å opposed. With the two compared states relaxed and with the full k-points, this state lies 43 meV per magnetic atom below the state that parallel spins led to. The order that is lowest in the list ends 35 meV per magnetic atom above this one. Some spins of a parallel start turned over by themselves, so there is no relaxed parallel state to compare with. The list leaves out further states, from +0.5 up. The atoms that count as magnetic here are 2/3 of the V.", "This order ends lower than any in the list, after a relaxation that strains the crystal by up to 3.3% and shifts atoms by up to 0.28 Å."]}}